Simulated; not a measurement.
{"formula": "TiNb3Mo", "space_group": "Cm", "property": "relaxed structure and formation energy", "method": {"name": "r²SCAN", "program": "dft", "known_error": "On alloys and other crystals with few anions or none in our tests, it missed measured formation enthalpies by 0.05 eV per atom and volumes by 1.5% on average. Its competing phases and elements may have used any of our builds. Put on one zero, their energies agreed within 0.13 meV per atom in nine of ten, but about one magnetic run in fifty ended in another state."}, "notes": ["A learned potential took the relaxation's first steps, and DFT finished it. No distortion of lower symmetry was looked for, except any that an order of spins or orbitals brings, so the crystal may be unstable against one.", "The hull is built from a list of measured and predicted phases of these elements, in the same method. Most of those were relaxed by a learned potential and then loosely by DFT, which in a few left the potential's cell as it was.", "In our tests the cohesive energies of 22 transition metals missed by 0.4 eV per atom on average, and a compound carries its elements' errors in proportion.", "The states at the Fermi level are averaged over about 0.1 eV.", "A label such as Nb1 counts that element's sites, in the structure's order.", "The formation energy is relative to ω-Ti (lower in r²SCAN than its usual form), bcc Nb and bcc Mo.", "Our list of phases has no other structure of this formula, so none was compared."], "values": {"formation_energy_eV_per_atom": -0.033, "energy_above_hull_meV_per_atom": 27, "cohesive_energy_eV_per_atom": 5.96, "band_gap_eV": 0.0, "states_at_fermi_level_per_eV_per_atom": 1.12, "unenhanced_sommerfeld_coefficient_mJ_per_K2_per_mol_of_atoms": 2.63, "density_g_per_cm3": 8.14, "volume_Å3_per_atom": 17.24, "magnetic_order": "none", "dimensions_of_bonding": 3, "is_polar": true, "nearest_neighbours_Å": {"Nb–Mo": 2.74, "Ti–Mo": 2.75, "Nb–Nb": 2.78}, "neighbours": {"Ti": "4 Mo (2 at 2.75 and 2 at 3.26 Å), 8 Nb at 2.82 to 3.33 Å and 2 Ti at 2.84 Å", "Nb1": "4 Mo (2 at 2.74 and 2 at 3.29 Å), 2 Ti at 2.82 and 3.10 Å and 8 Nb at 2.84 to 3.34 Å", "Nb2": "2 Mo at 2.76 and 3.28 Å, 8 Nb (5 at 2.78 to 2.97 and 3 at 3.34 to 3.35 Å) and 4 Ti (2 at 2.84 and 2 at 3.15 Å)", "Nb3": "10 Nb (6 at 2.78 to 2.84 and 4 at 3.21 to 3.35 Å), 2 Mo at 2.85 and 3.26 Å and 2 Ti at 2.89 and 3.33 Å", "Mo": "8 Nb (4 at 2.74 to 2.85 and 4 at 3.26 to 3.29 Å), 4 Ti (2 at 2.75 and 2 at 3.26 Å) and 2 Mo at 2.84 Å"}, "lowest_mixture_of_other_formulas": [{"formula": "Nb2Mo", "space_group": "I4/mmm", "share_of_atoms": 0.6, "formation_energy_eV_per_atom": -0.1, "structure_is_from": "Alexandria"}, {"formula": "Nb", "share_of_atoms": 0.2}, {"formula": "Ti", "share_of_atoms": 0.2}], "energy_above_that_mixture_meV_per_atom": 27}, "structure": {"cell": {"a": 13.571, "b": 4.523, "c": 2.842, "beta": 98.77}, "sites": [["Ti", "2a", 0, 0, 0], ["Nb", "2a", 0.1929, 0, 0.7438], ["Nb", "2a", 0.4012, 0, 0.5413], ["Nb", "2a", 0.7962, 0, 0.1803], ["Mo", "2a", 0.5965, 0, 0.3801]], "relaxed_in": "r²SCAN", "before_relaxation": {"source": "a calculated one from the Alexandria database", "space_group": "Cm", "cell": {"a": 13.593, "b": 4.556, "c": 2.84, "beta": 98.59}, "sites": [["Ti", "2a", 0, 0, 0], ["Nb", "2a", 0.1933, 0, 0.7495], ["Nb", "2a", 0.4015, 0, 0.5507], ["Nb", "2a", 0.7966, 0, 0.1829], ["Mo", "2a", 0.5964, 0, 0.3809]]}}, "notes_on_the_results": {"notes": ["The relaxed crystal is itself among the listed phases, one from Alexandria.", "No lower state came from starting with parallel or opposed spins."]}, "run_times": {"relaxation_and_ground_state": ["The learned potential PET-MAD, first guess at the structure, which DFT may not use (5 atoms): 15 s on 4 vCPUs (AMD EPYC).", "r²SCAN single point, 15 runs (5 atoms): from 10 s (432 k-points, light settings) to 33 s (1,008 k-points) on 4 vCPUs (AMD EPYC), summing to 5.3 min.", "r²SCAN single point, 5 runs (10 atoms, spin-polarised, light settings): from 11 s (192 k-points) to 22 s (180 k-points) on 16 vCPUs (AMD EPYC), summing to 79 s.", "r²SCAN relaxation, 2 runs (5 atoms): 12 s (448 k-points, 8 steps) and 17 s (1,008 k-points, 5 steps) on 16 vCPUs (AMD EPYC).", "r²SCAN single point with band energies (5 atoms, 528 k-points, bands at 671 k-points): 12 s on 16 vCPUs (AMD EPYC).", "Together these used 54 vCPU-minutes."]}}